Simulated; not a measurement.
{"formula": "La3Rh3Si2", "space_group": "Pnma", "property": "plasma frequency and Fermi velocity", "method": {"name": "r²SCAN", "program": "The DFT code and BoltzTraP2 26.3.1", "known_error": "In our tests on 28 metals, its plasma frequencies missed the measured ones by 13% in the median and were mostly too high, most of all in the magnets Fe and FeSn, at 1.7 and 2.6 times the measured."}, "notes": ["BoltzTraP2 interpolated the bands from 2608 irreducible k-points. The sums over the Fermi surface are at 300 K, without spin–orbit coupling. The plasma frequency is Drude's, unscreened. All electrons are taken to have one mean free path λ, which isn't calculated. Correlations that make electrons heavier are left out."], "structure": {"cell": {"a": 7.846, "b": 14.988, "c": 5.921}, "sites": [["La", "4c", 0.1563, 0.25, 0.1231], ["La", "8d", 0.0236, 0.1077, 0.6504], ["Rh", "4c", 0.318, 0.25, 0.5424], ["Rh", "8d", 0.1539, 0.0379, 0.1044], ["Si", "8d", 0.1341, 0.5931, 0.8604]], "relaxed_in": "r²SCAN", "starting_structure": "a calculated one from the Materials Project"}, "values": {"plasma_frequency_eV": 1.24, "rms_fermi_velocity_1e5_m_per_s": 1.55, "resistivity_times_mean_free_path_1e-16_ohm_m2": 55.6, "lowest_plasma_frequency_eV": 1.0, "highest_plasma_frequency_eV": 1.36, "resistivity_times_mean_free_path_along_best_axis_1e-16_ohm_m2": 47.8, "resistivity_times_mean_free_path_along_worst_axis_1e-16_ohm_m2": 78.1}, "ground_state": {"method": "r²SCAN", "program": "dft", "energy_above_hull_meV_per_atom": 3, "magnetic_order": "none"}, "notes_on_the_results": {"notes": ["The plasma frequency is 1.36 eV along b, 1.34 along a and 1.00 along c, with a root mean square of 1.24. On their own k-mesh, these sums have 0.53 states per eV and atom at the Fermi level.", "The resistivity times λ is 47.8 × 10⁻¹⁶ Ω m² along a, 49.4 along b and 78.1 along c, with a harmonic mean of 55.6."]}, "run_times": {"this_property": ["r²SCAN single point with band energies, 17 runs (32 atoms, 64 k-points): from 32 s (bands at 30 k-points) to 4.1 min (bands at 320 k-points) on 16 vCPUs (AMD EPYC), summing to 45 min.", "BoltzTraP2, band interpolation and Boltzmann transport, 6 runs (32 atoms): from 2 s (14 bands, 30 irreducible k-points) to 44 s (14 bands, 2,608 irreducible k-points) on 4 vCPUs (AMD EPYC), summing to 63 s.", "Together these used 12 vCPU-hours."]}}